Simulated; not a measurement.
{"formula": "Ba4Au3", "space_group": "R-3m", "property": "optical response and colour of a metal", "method": {"name": "r²SCAN", "program": "dft", "known_error": "In our tests on 21 metals, its reflectance near 633 nm missed the measured one by 4 percentage points in the median, but by 19 to 28 in copper, TiN and AuAl₂, and in an earlier test by 38 in VN."}, "notes": ["The spectrum is that of independent particles, without local fields or spin–orbit coupling. The free electrons' damping isn't calculated, but taken as 0.1 eV. The transitions between bands are smeared by 0.1 eV, and their lifetimes, which would smooth peaks and dips, are left out.", "A reflectance is a flat surface's at normal incidence, and the colour is that of its mirror reflection in daylight. They and ε are means over polarisations. The film is free-standing and has that mean ε, and the sunlight is AM1.5G. The sphere is far smaller than the wavelength, and a value for a range is a mean over photon energy. The dip is the lowest clear local minimum from 390 to 750 nm, and its place is only rough.", "r²SCAN puts the filled d bands of Au too high, so any transitions from them begin too low, in a true metal by some tenths of an eV.", "The lowest plasmon is taken as the first energy at which ε₁ rises through zero with an ε₂ under 2, or under 5 if that zero is sharp. The strongest peak of energy loss can lie far higher."], "values": {"unscreened_plasma_energy_of_free_electrons_eV": 2.78, "least_unscreened_plasma_energy_over_polarisations_eV": 2.72, "polarisation_of_plasmon_and_onset": "none, as they are those of the mean ε", "lowest_plasmon_eV": 6.49, "interband_onset_eV": null, "reflectance_percent": {"450 nm": 37, "550 nm": 35, "633 nm": 60, "650 nm": 60}, "permittivity_at_633_nm": {"ε1": -5.2, "ε2": 5.4}, "dip_in_reflectance": {"wavelength_nm": 550, "reflectance_percent": 35}, "interband_ε2": {"0.5 eV": 67, "0.75 eV": 39, "1 eV": 24, "1.25 eV": 15, "1.5 eV": 9.9, "2 eV": 4.6, "3 eV": 2.4, "5 eV": 5.8}, "plasmonic_quality_−ε1/ε2_at_633_nm": 0.96, "colour_CIELAB": {"L*": 70, "a*": 10, "b*": 7, "C*": 12}, "sunlight_absorbed_by_an_opaque_piece_percent": 44, "daylight_through_a_10_nm_film_percent": 58, "width_of_hyperbolic_range_eV": 0.0, "absorption_of_a_small_sphere_in_water_um2_per_um3": {"400 to 700 nm": 43, "700 to 1350 nm": 9.4}, "mean_interband_ε2_from_800_to_2500_nm": 29}, "structure": {"cell": {"a": 5.624, "c": 27.855}, "sites": [["Ba", "6c", 0, 0, 0.1223], ["Ba", "6c", 0, 0, 0.3725], ["Au", "3a", 0, 0, 0], ["Au", "6c", 0, 0, 0.2456]], "relaxed_in": "r²SCAN", "starting_structure": "a calculated one from the Alexandria database"}, "ground_state": {"method": "r²SCAN", "program": "dft", "energy_above_hull_meV_per_atom": 20, "magnetic_order": "none"}, "notes_on_the_results": {"notes": ["The free electrons' plasma energy is 2.78 eV (2.8 across c and 2.7 along c). The mean ε₁ first rises through zero at 2.99 eV, but with an ε₂ of 2.5 that is too damped to count as a plasmon. With such a loss a zero counts only if its width is under a fifth of its energy, and this one's width is 0.86 eV. The lowest zero that is sharp, or has little loss, is the plasmon at 6.49 eV. By axis, the lowest plasmons are: none under 8 eV (a zero at 2.94 eV is too damped) across c and 6.49 eV (a zero at 3.06 eV is too damped) along c.", "Up to 8 eV, the mean ε₂ of the transitions between bands has local peaks of 6.6 at 2.4 eV and 6.8 at 4.8 eV. It is already over 1 at 0.3 eV, the lowest energy that is looked at, so no onset is given. A clear window, in which it stays under 1 just above the plasmon, is looked for only where the plasmon lies under 5 eV.", "Between 0.5 and 5 eV, a small sphere of it in water absorbs with its most prominent peak at 2.80 eV, where its cross-section for each volume is 60 μm² per μm³ and ε is −2.1 + 3.6i for the polarisation that absorbs most. By 5 eV that cross-section has risen further, to 73. The sphere's plasmon needs ε₁ near −3.5 and a small ε₂.", "From 2.95 eV to 3.06 eV, ε₁ is negative for one polarisation and positive for another, and that is the widest of several such stretches. But to count as hyperbolic it has to be larger in size than ε₂ in both, and no such range is 0.05 eV wide. Within that stretch it comes nearest at 3.01 eV, where ε is 0.33 + 2.3i across c and −0.35 + 2.5i along c."]}, "run_times": {"this_property": ["r²SCAN single point with independent-particle optics (7 atoms, 256 k-points, 138 bands, k·p interpolation between the k-points): 77 s on 4 vCPUs (AMD EPYC)."]}}